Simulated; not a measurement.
{"formula": "Sr2GaSn3", "space_group": "Pmm2", "property": "electric field gradients and quadrupole couplings", "method": {"name": "r²SCAN", "program": "dft", "known_error": "In our tests on 74 crystals, 83 quadrupole couplings of various elements lay typically 10% from the measured ones, and within 25% four times in five, though small ones can be far off."}, "notes": ["The gradients are for atoms at rest. Vzz is the tensor's principal value of largest size. A coupling is the size of eQVzz/h, for the isotope's tabulated quadrupole moment Q (Stone, IAEA, INDC(NDS)-0833, 2021). A site's number counts its element's sites in the structure's order.", "Spin–orbit coupling is left out, which can move the gradients at and beside Sn. In our tests it moved some heavy elements' by next to nothing, and Bi's in Bi₂Se₃ by over half."], "caution": "Some of these results are doubtful; see the notes after them.", "values": {"sites": {"Sr1": {"Vzz_1e21_V_per_m2": -1.99, "asymmetry": 0.34, "isotope": "87Sr", "quadrupole_coupling_size_MHz": 14.7, "highest_NQR_line_MHz": 2.42}, "Sr2": {"Vzz_1e21_V_per_m2": 1.89, "asymmetry": 0.83, "isotope": "87Sr", "quadrupole_coupling_size_MHz": 13.9, "highest_NQR_line_MHz": 2.19}, "Ga": {"Vzz_1e21_V_per_m2": -4.36, "asymmetry": 0.07, "Vzz_axis": "along a", "isotope": "69Ga", "quadrupole_coupling_size_MHz": 18.0, "highest_NQR_line_MHz": 9.02}, "Sn1": {"Vzz_1e21_V_per_m2": 11.4, "asymmetry": 0.78}, "Sn2": {"Vzz_1e21_V_per_m2": 10.8, "asymmetry": 0.39}, "Sn3": {"Vzz_1e21_V_per_m2": 12.0, "asymmetry": 0.88}}}, "structure": {"cell": {"a": 4.493, "b": 4.718, "c": 8.879}, "sites": [["Sr", "1a", 0, 0, 0], ["Sr", "1c", 0.5, 0, 0.4913], ["Ga", "1b", 0, 0.5, 0.334], ["Sn", "1b", 0, 0.5, 0.6368], ["Sn", "1d", 0.5, 0.5, 0.1775], ["Sn", "1d", 0.5, 0.5, 0.8347]], "relaxed_in": "r²SCAN", "starting_structure": "a calculated one from the Alexandria database"}, "ground_state": {"method": "r²SCAN", "program": "dft", "energy_above_hull_meV_per_atom": 111, "magnetic_order": "none"}, "notes_on_the_results": {"notes": ["By Löwdin's projections, Ga's p orbital along the axis of Vzz holds 0.77 electrons, and the two across it 0.75 each on average. These counts move charge from anions to cations, so they compare only between sites with like neighbours, and to about 0.03 electron. In our tests an imbalance of under 0.2 electron followed the gradient poorly.", "At Sr1, Sr2, Sn1, Sn2 and Sn3, a coarser mesh of k-points may change the gradient by up to a quarter, or by 0.04 × 10²¹ V/m² where it is small.", "Where the asymmetry is near 1, Vzz's sign and axis say little."]}, "run_times": {"this_property": ["r²SCAN single point with electric field gradients (6 atoms, 2,156 k-points): 20 s on 16 vCPUs (AMD EPYC).", "r²SCAN single point with electric field gradients (6 atoms, 1,000 k-points): 1.9 min on 4 vCPUs (Intel Xeon).", "r²SCAN single point (6 atoms, 448 k-points): 62 s on 4 vCPUs (Intel Xeon).", "Together these used 17 vCPU-minutes."]}}